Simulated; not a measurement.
{"formula": "Ga2O3", "space_group": "C2/m", "property": "the electronic and static permittivities, Born charges and optical vibrations at Γ", "method": {"name": "the dielectric response, starting from the crystal as relaxed in BLYP", "program": "our DFT code", "run_in": "BLYP", "as_run": ["Our DFT code calculated the response to a field and the vibrations at Γ by perturbation theory in BLYP, for the relaxed crystal. The k-mesh may be coarse for the vibrations. It wasn't refined further, since a small error in their forces would change the static permittivity by under 4%."], "by_quantity": ["birefringence: BLYP, of the electrons alone, at long wavelengths; in size", "refractive index: BLYP, of the electrons alone, at long wavelengths"], "in_general": "Perturbation theory gives the electronic permittivity and, except in most magnets, the Born charges. Where it can't take the ground state's functional, another stands in. Harmonic vibrations give the ions' part. Against measurements, r²SCAN's electronic permittivity was typically 5% off (HSE06's 2%), at worst 31% high or 66% low, and the top frequency 3%. Across 120 crystals, r²SCAN's static permittivity was typically 4% off below 20, and 21% above. Our DFT code gives the electrons' response and force constants. A repeat uses VASP. Our own scripts take slopes where runs give only forces or Berry phases, impose symmetry and sum rules, find the modes, and apply Gonze and Lee's formulas."}, "notes": ["Our DFT code calculated the response to a field and the vibrations at Γ by perturbation theory in BLYP, for the relaxed crystal. The k-mesh may be coarse for the vibrations. It wasn't refined further, since a small error in their forces would change the static permittivity by under 4%."], "structure": {"cell": {"a": 12.594, "b": 3.111, "c": 5.929, "beta": 103.71}, "sites": [["Ga", "4i", 0.0894, 0, 0.2937], ["Ga", "4i", 0.3419, 0, 0.1867], ["O", "4i", 0.1612, 0, 0.6086], ["O", "4i", 0.1743, 0, 0.0663], ["O", "4i", 0.4957, 0, 0.7576]], "relaxed_in": "BLYP", "starting_structure": "a measured one from the Crystallography Open Database"}, "values": {"electronic_permittivity": 4.23, "static_permittivity": 12.6, "refractive_index": 2.057, "birefringence": 0.035, "lowest_optical_vibration_at_Γ_in_cm⁻¹": 103, "highest_vibration_at_Γ_without_the_longitudinal_shift_in_cm⁻¹": 692, "highest_vibration_at_Γ_with_the_longitudinal_shift_in_cm⁻¹": 722}, "notes_on_the_results": {"notes": ["Electronic permittivity ε∞, with the ions held: 4.27 along b, and from 4.14 to 4.28 in the plane of a and c, with a mean of 4.23. Well below the gap and above the vibrations, the mean gives a refractive index of 2.057, and the birefringence is 0.035.", "Born charges in e, as means over directions: Ga1 +2.92 (principal values +2.59, +2.91 and +3.26), Ga2 +3.33 (principal values +2.93, +3.51 and +3.55), O1 −2.04 (principal values −2.59, −2.13 and −1.41), O2 −2.21 (principal values −2.57, −2.08 and −1.97), O3 −2.00 (principal values −2.36, −2.32 and −1.32).", "Static permittivity, with the ions free and the cell held: 12.5 along b, and from 11.8 to 13.6 in the plane of a and c, with a mean of 12.6. Of the 8.41 that the ions add to the mean, 1.84 comes from the vibration at 203 cm⁻¹ (kinetic energy 79% O and 21% Ga), 1.35 from that at 261 cm⁻¹ (91% O) and 1.27 from that at 379 cm⁻¹ (87% O and 13% Ga). The lowest vibration that adds 0.1 or more is at 144 cm⁻¹ (92% Ga), and adds 0.26. The polar vibrations' mean frequency, weighted by what each adds and taken over inverse squares, is 266 cm⁻¹.", "Optical vibrations at Γ, without the longitudinal shift, run from 103 to 692 cm⁻¹, and number 27. The lowest one's kinetic energy is 91% Ga, and the highest one's 97% O. With the field that a long polar wave brings, the highest frequency in any direction is 722 cm⁻¹, and that vibration's kinetic energy is 87% O and 13% Ga."]}, "run_times": {"this_calculation": ["Our DFT code, BLYP DFPT Γ-point phonons, permittivity and Born charges with their ground state (10 atoms, 135 k-points, 240-point k-mesh for the field's response in a reduced basis): 2.2 min on 16 vCPUs (AMD EPYC)."]}}